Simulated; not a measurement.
{"formula": "K2AuPO4", "space_group": "P2_1/m", "property": "refractive index and optical absorption", "method": {"name": "r²SCAN by independent particles, moved to HSE06's gap, without excitons, local fields, phonons or spin–orbit coupling", "program": "dft", "known_error": "In our tests on 54 crystals with direct gaps over 1.2 eV, it missed the refractive index measured below the gap by 3% on average, while Abbe numbers were about a quarter too high, and absorption near the edge was often only half the measured."}, "notes": ["Local fields, which are strong in a molecule or a molecular ion, would lower the index most along its bonds, and can halve the birefringence. If p, d or f levels of Au form a band edge, spin–orbit coupling mixes them, which can brighten a weak or forbidden transition, though not one that parity forbids, and can shrink the spread between polarisations.", "The onsets share the error of HSE06's gap. In our tests on 150 semiconductors to which it gave 1 to 4 eV, HSE06 missed the measured gap by 0.3 eV on average, and was up to about 1 eV too narrow in ionic ones.", "The remaining notes are on the crystal's structure and ground state.", "In our tests on compounds of Rh, Ir, Pd, Pt or Au with oxygen or a halogen, the gap in r²SCAN was typically 30 to 50% narrower than HSE06's, which may itself be too wide."], "caution": "Some of these results are doubtful; see the notes after them.", "values": {"refractive_index_at_long_wavelengths": 1.79, "electronic_permittivity": 3.2, "refractive_index_at_589_nm": 1.85, "refractive_index_at_589_nm_by_polarisation": {"at 24° from a": 1.69, "at 28° from c": 1.79, "along b": 2.04}, "birefringence_at_long_wavelengths": 0.263, "birefringence_at_589_nm": 0.35, "abbe_number": 18, "onset_of_direct_absorption_at_1_per_μm_eV": 3.93, "onset_above_band_gap_eV": 0.72, "onset_of_direct_absorption_at_10_per_μm_eV": 3.98, "direct_absorption_at_589_nm_per_μm": 0, "efficiency_of_an_ideal_solar_cell_0.5_μm_thick_by_direct_absorption_percent": 0.1}, "structure": {"cell": {"a": 6.176, "b": 5.863, "c": 7.507, "beta": 94.5}, "sites": [["K", "2e", 0.1967, 0.25, 0.5473], ["K", "2e", 0.5102, 0.25, 0.1647], ["Au", "2a", 0, 0, 0], ["P", "2e", 0.7159, 0.25, 0.7006], ["O", "2e", 0.519, 0.25, 0.8101], ["O", "2e", 0.6652, 0.25, 0.4998], ["O", "4f", 0.139, 0.532, 0.2535]], "relaxed_in": "r²SCAN", "starting_structure": "a guess, made by putting other elements into another crystal's structure, and relaxing or resizing it with learned potentials"}, "ground_state": {"method": "r²SCAN", "program": "dft", "energy_above_hull_meV_per_atom": 0, "magnetic_order": "none"}, "notes_on_the_results": {"notes": ["Every transition is moved up by 0.87 eV, which makes the least direct gap 3.23 eV, as in HSE06. That is also its band gap, to within 0.02 eV.", "The transition across r²SCAN's least direct gap, at Γ, is forbidden or nearly so: its Kane energy 2|p|²/m is under 0.01 eV. The first transition at that point whose mean Kane energy is 1 eV or more lies 0.75 eV higher.", "Direct absorption that is under 1 per μm, but can still matter in a thick piece, begins at the least direct gap of 3.23 eV.", "Some polarisation reaches 1 per μm at 3.92 eV, and at 5.50 eV all of them do, a spread of 1.58 eV. The first polarisation lies along b and the last at 39° from a, 90° apart.", "Up to 10 eV, the mean ε₂, smoothed by 0.1 eV, has peaks of 4.3 at 4.3 eV and 2.7 at 7.0 eV.", "Spin–orbit coupling, which is left out, narrows the least direct gap by 0.08 eV, and may move the onsets by as much."]}, "run_times": {"this_property": ["HSE06 single point (16 atoms, 32 k-points): 43 s on 16 vCPUs (Intel Xeon).", "r²SCAN single point with independent-particle optics (16 atoms, 72 k-points, 36-point k-mesh for the optics, 121 bands, k·p interpolation between the k-points): 72 s on 4 vCPUs (Intel Xeon).", "r²SCAN single point with independent-particle optics (16 atoms, 72 k-points, 1 k-point for the optics, 25 empty bands): 14 s on 4 vCPUs (AMD EPYC).", "Together these used 17 vCPU-minutes."]}}